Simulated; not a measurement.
{"formula": "Mg2Ti3O8", "space_group": "P6_3mc", "property": "Pockels effect", "method": {"name": "r²SCAN perturbation theory for χ⁽²⁾, the Raman tensors, the Born charges and the vibrations at Γ, in a clamped cell at 0 K and at low optical frequency", "program": "The DFT code, with our own scripts for combining those by Veithen, Gonze and Ghosez's formula", "known_error": "In our tests of χ⁽²⁾, from which the electrons' part follows, on 17 crystals with gaps over 1.5 eV in r²SCAN, a main entry was typically 15% from the one measured with infrared light and at worst 3 times it, in NaNO₂, and small entries were far rougher."}, "notes": ["The electrons' response keeps r²SCAN's own gap, which is about 3.2 eV on its k-mesh, though a mesh can miss the band edges. The electrons' part of r doesn't rest on the vibrations, and is given for its own best directions.", "The remaining notes are on the crystal's structure and ground state.", "In a wide-gap oxide of Ti, V, Nb, Ta, Mo or W, the gap in r²SCAN is typically 0 to 15% below the measured edge of absorption, by our tests."], "caution": "The crystal's structure or ground state is in some doubt; see the notes after the results.", "values": {"largest_r_pm_per_V": null, "largest_n3r_pm_per_V": null, "largest_n3r_over_the_permittivity_along_the_field_pm_per_V": null, "largest_electrons_part_pm_per_V": 0.51, "refractive_indices_for_light_polarised": {"across c": 2.283, "along c": 1.822}}, "structure": {"cell": {"a": 5.915, "c": 9.341}, "sites": [["Mg", "2b", "1/3", "2/3", 0], ["Mg", "2b", "1/3", "2/3", 0.3931], ["Ti", "6c", 0.1628, 0.8372, 0.6726], ["O", "2a", 0, 0, 0.0649], ["O", "2b", "1/3", "2/3", 0.7856], ["O", "6c", 0.1634, 0.8366, 0.2713], ["O", "6c", 0.4811, 0.5189, 0.5503]], "relaxed_in": "r²SCAN", "starting_structure": "a calculated one from the Materials Project"}, "ground_state": {"method": "r²SCAN", "program": "dft", "energy_above_hull_meV_per_atom": 48, "magnetic_order": "none"}, "notes_on_the_results": {"notes": ["No r is given. A vibration at Γ is imaginary, at 84i cm⁻¹, so in r²SCAN the crystal would distort, unless zero-point motion or heat holds it. The ions' response is given only at a minimum. That vibration's kinetic energy is 98% Ti. Moving the atoms along the vibration at 84i cm⁻¹ would lower the space group to P31c.", "The remaining notes are on the crystal's structure and ground state.", "Learned potentials relaxed some other structures of this formula and put them higher, and DFT didn't calculate them, so one may still be lower."]}, "run_times": {"this_property": ["r²SCAN DFPT Raman tensors and χ⁽²⁾ with their ground state (26 atoms, 18 k-points, 75-point k-mesh for the density and further k-points of its own for the field's response): 79 s on 16 vCPUs (AMD EPYC).", "r²SCAN DFPT Γ-point phonons, permittivity and Born charges with their ground state (26 atoms, 48 k-points, further k-points of its own for the field's response): 72 s on 16 vCPUs (AMD EPYC).", "Together these used 40 vCPU-minutes."]}}